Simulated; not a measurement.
{"formula": "Cu2HgSiTe3S", "space_group": "Cm", "property": "point defect", "of": {"defect": "P on Si's site"}, "method": {"name": "r²SCAN+rVV10 supercell at one k-point, searched from several starting structures in PBEsol, corrected for its size, and set against HSE06's band edges", "program": "VASP 6.6.1, with our DFT code for the band edges and the permittivity, and pydefect 0.10.1 for the correction"}, "notes": ["The remaining notes are on the crystal's structure and ground state.", "r²SCAN+rVV10 puts Cu's and Ag's filled d levels too high, so such a compound's gap is typically 0.6 to 1.1 eV too narrow, and can close."], "caution": "Some of these results are doubtful; see the notes after them.", "structure": {"cell": {"a": 8.411, "b": 8.466, "c": 7.002, "beta": 125.91}, "sites": [["Cu", "4b", 0, 0.2233, 0], ["Hg", "2a", 0.5018, 0, 0.4775], ["Si", "2a", 0.0093, 0, 0.455], ["Te", "2a", 0.6353, 0, 0.1895], ["Te", "4b", 0.1296, 0.2261, 0.7465], ["S", "2a", 0.0992, 0, 0.2227]], "relaxed_in": "r²SCAN+rVV10", "starting_structure": "a calculated one from the Open Quantum Materials Database"}, "values": {"host_band_gap_eV": 0.79, "stable_charges": [1, 0], "transition_levels": [{"charges": "+1/0", "above_valence_band_eV": 0.7, "below_conduction_band_eV": 0.09}], "formation_energy_with_fermi_level_at_valence_band_top_eV": {"+1": 1.02, "0": 1.72, "-1": 2.53, "-2": 4.03}, "formation_energy_with_fermi_level_in_mid_gap_eV": 1.41, "growth_for_these_energies": {"favours_the_defect": "most", "chemical_potentials_from_elements_at_0_K_eV": {"P": -0.36, "Si": -0.26}, "in_equilibrium_with": ["the phases into which the crystal would decompose, in its place", "solid Cu₄Si from our own calculations", "solid SiS₂ from the Materials Project", "solid Cu₅Si₂S₇ (structure by analogy)", "solid CuSi₂P₃ from Alexandria"]}, "unpaired_electrons": {"+1": 0, "0": 1}}, "ground_state": {"method": "r²SCAN+rVV10", "program": "our DFT code", "energy_above_hull_meV_per_atom": 45, "magnetic_order": "none"}, "notes_on_the_results": {"notes": ["Charges from +1 to −3 were calculated, in a supercell of 48 atoms whose images lie 11.0 Å apart. There, at one mean-value k-point, away from Γ, VASP relaxed 20 defect structures with PBEsol, and then, with r²SCAN+rVV10, the best at each charge that the defect held. A relaxation stops, often at its first step in the second functional, once it is predicted to gain under 4 meV more in the first or 8 meV in the second, and that gain is counted. One that runs out of steps may have up to 50 meV left. The size correction (after Kumagai and Oba) uses a static permittivity of 12.1 to 16.6 by axis, from our DFT code's perturbation theory with r²SCAN. That functional gives this crystal a direct gap of only 0.38 eV, so the permittivity is a rough one, from a coarse k-mesh that avoids the points of high symmetry.", "Aligned by the mean electrostatic potential, HSE06's valence-band top lies 0.44 eV below r²SCAN+rVV10's, and its conduction-band bottom 0.13 eV above r²SCAN+rVV10's, whose gap is 0.22 eV with the supercell's settings. These values leave out spin–orbit coupling, which narrows the ground state's gap by 0.06 eV. Unless it is said below, a deep level stays put while those edges move, so its depth changes by that edge's shift.", "No negative state was found to be stable in the gap (though the crossing (0/−1) lies only 0.02 eV inside the conduction band).", "At a charge of +1, it has 1 S at 2.14 Å and 3 Te at 2.55 to 2.58 Å, where Si had 1 S at 2.16 Å and 3 Te at 2.54 Å. At a charge of 0, with one unpaired electron and 64% of the atoms' spin on three Te, one S and one P, it has 1 S at 2.26 Å and 3 Te at 2.61 to 2.66 Å, where Si had 1 S at 2.16 Å and 3 Te at 2.54 Å.", "At a charge of −1 it or the atoms near it can rearrange, but the best such structure that was found misses being stable by 0.02 eV where it comes nearest: it has 1 S at 2.12 Å, 1 Cu at 2.41 Å and 2 Te at 2.59 to 2.67 Å, where Si had 1 S at 2.16 Å and 3 Te at 2.54 Å (of which 1 Te is now 3.80 Å away), and lies 1.5 Å off the site.", "These energies put the crystal 45 meV per atom above its competing phases of other formulas, so it is taken as level with them, which narrows the chemical potentials' range or fixes them.", "With the Fermi level at the valence-band top, the formation energy is 5.38 eV at a charge of −3. By these runs that charge is never stable, and in a larger cell the defect may not keep it.", "At a charge of −2, where it isn't stable, the last carriers may be the band's own, which only so small a cell holds near the defect. Only the nearest neighbours are listed, so longer bonds may be left out."], "on_the_method": {"known_error": "Twenty donors' levels were 0.15 eV from measured ones on average, but the seven deeper than 0.1 eV were 0.4 off and the worst 1.4; formation energies were 0.5 eV off for Schottky and Frenkel pairs, nearly all in halides, and a like calculation of neutral oxygen vacancies was 0.8 eV off."}}, "run_times": {"this_property": ["Our DFT code, r²SCAN single point, 2 runs (8 atoms): 10 s (48 k-points) and 29 s (200 k-points) on 4 vCPUs (AMD EPYC).", "Our DFT code, r²SCAN single point with band energies (8 atoms, 120 k-points, bands at 172 k-points): 16 s on 16 vCPUs (AMD EPYC).", "Our DFT code, r²SCAN single point with band energies (8 atoms, 120 k-points, bands at 10 k-points): 18 s on 4 vCPUs (AMD EPYC).", "Our DFT code, HSE06 single point with band energies, 2 runs (8 atoms, 75 k-points): 2.0 min (bands at 2 k-points) and 2.6 min (bands at 5 k-points) on 16 vCPUs (AMD EPYC).", "Our DFT code, HSE06 single point (8 atoms, 75 k-points): 38 s on 16 vCPUs (AMD EPYC).", "Our DFT code, r²SCAN single point with band energies (8 atoms, 100 k-points, bands at 4 k-points): 21 s on 4 vCPUs (Intel Xeon Platinum 8488C).", "Our DFT code, r²SCAN DFPT permittivity and Born charges with their ground state (8 atoms, 45 k-points): 9.5 min on 4 vCPUs (Intel Xeon 6975P-C).", "Our DFT code, r²SCAN DFPT Γ-point phonons with their ground state (8 atoms, 45 k-points): 36 min on 4 vCPUs (AMD EPYC 9R45).", "pydefect, finite-size charge corrections, 21 runs: 2 to 3 s each on 4 vCPUs (AMD EPYC), summing to 56 s.", "Its runs, timed or not, include those on the perfect crystal, and any on an element, but not those behind its hull of competing phases."]}}